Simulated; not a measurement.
{"formula": "Sc4PNS2", "space_group": "P2/m", "property": "orbital make-up of the electronic states", "method": {"name": "r²SCAN, with Löwdin's projections of the states", "program": "our DFT code", "known_error": "In our tests on 61 crystals, our DFT code and VASP agreed within 0.05 eV on a centre and 1 point on a share nine times in ten, but another choice of orbitals often changes a share by 10 to 60% of itself, and typically moves a centre by 0.1 eV, or by 0.3 for an early metal's d and 0.7 for a metal's p."}, "notes": ["Our DFT code projects the states on free atoms' orbitals, made orthogonal by Löwdin's method, and our own script averages over energy, so counts and shares are approximate.", "A shell's centre is the mean energy of the middle 80% of its filled states, over all its element's atoms, and its marks are the means around their 10% and 90% points. Its count includes its share of the bonds, so a formally empty shell has one too.", "What a shell has below the lowest energy that is counted, as in the 2s bands of N, O and F, is left out, so its count can be short.", "Energies are from the Fermi level, and states are counted down to −12 eV. A shell may have gaps between its marks, so its centre is a mean and needn't be a level. Weight in a distant band can pull a mark far out, and the centre too.", "Densities of states are of both spins, and are converged to about 5%, except beside narrow peaks and in dips. Those at the Fermi level are averaged over about 0.1 eV, so beside a steep edge they take in its tail.", "The rest of the states lies in shells that aren't named, such as most elements' outer s, or in no orbital, as between the atoms. Most metals' empty p shells aren't projected on, so their neighbours' counts and shares take in part of that weight.", "The d shell of Sc is wide enough to take in part of the neighbours' states, so its weight in the filled states and at the Fermi level can be too high."], "values": {"filled_shells": {"Sc 3d": {"electrons_per_atom": 1.7, "centre_eV": -3.41, "lower_mark_eV": -6.5, "upper_mark_eV": -0.3}, "P 3p": {"electrons_per_atom": 4.0, "centre_eV": -3.64, "lower_mark_eV": -5.5, "upper_mark_eV": -2.5}, "N 2p": {"electrons_per_atom": 4.3, "centre_eV": -4.03, "lower_mark_eV": -5.1, "upper_mark_eV": -3.3}, "S 3p": {"electrons_per_atom": 4.8, "centre_eV": -4.96, "lower_mark_eV": -6.4, "upper_mark_eV": -3.2}}, "states_at_the_fermi_level_per_eV_per_atom": 0.34, "mean_states_per_eV_per_atom_in_ranges_from_the_fermi_level": {"−1.5 to 0 eV": 0.17, "−0.3 to 0 eV": 0.33, "0 to 0.3 eV": 0.32, "0 to 1.5 eV": 0.54}, "shares_at_the_fermi_level_percent": {"Sc 3d": 86, "S 3p": 5, "P 3p": 2, "N 2p": 2, "the rest": 5}, "states_at_the_fermi_level_per_eV_per_atom_of_its_element": {"Sc 3d": 0.58, "P 3p": 0.066, "N 2p": 0.045, "S 3p": 0.067}}, "structure": {"cell": {"a": 6.204, "b": 3.555, "c": 6.282, "beta": 108.99}, "sites": [["Sc", "2m", 0.2815, 0, 0.7857], ["Sc", "2n", 0.2676, 0.5, 0.2231], ["P", "1a", 0, 0, 0], ["N", "1e", 0.5, 0.5, 0], ["S", "1f", 0, 0.5, 0.5], ["S", "1g", 0.5, 0, 0.5]], "relaxed_in": "r²SCAN", "starting_structure": "a calculated one from the Alexandria database"}, "ground_state": {"method": "r²SCAN", "program": "our DFT code", "energy_above_hull_meV_per_atom": 107, "magnetic_order": "none"}, "notes_on_the_results": {"notes": ["Within 1.5 eV of the Fermi level the density of states, per eV and atom and averaged over about 0.1 eV, is highest (0.88) at +1.35 eV. Within 1.5 eV of the Fermi level it is lowest (0.009) at the lower end of that range."]}, "run_times": {"this_property": ["Our DFT code, r²SCAN single point with density of states (8 atoms, 360 k-points, 2,299-point k-mesh for the density of states): 13 s on 16 vCPUs (AMD EPYC)."]}}